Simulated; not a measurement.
{"formula": "Tl2GeBr4", "space_group": "C2/m", "property": "orbital make-up of the electronic states", "method": {"name": "r²SCAN+rVV10, with Löwdin's projections of the states", "program": "our DFT code", "known_error": "In our tests on 61 crystals, our DFT code and VASP agreed within 0.05 eV on a centre and 1 point on a share nine times in ten, but another choice of orbitals often changes a share by 10 to 60% of itself, and typically moves a centre by 0.1 eV, or by 0.3 for an early metal's d and 0.7 for a metal's p."}, "notes": ["Our DFT code projects the states on free atoms' orbitals, made orthogonal by Löwdin's method, and our own script averages over energy, so counts and shares are approximate.", "A shell's centre is the mean energy of the middle 80% of its filled states, over all its element's atoms, and its marks are the means around their 10% and 90% points. Its count includes its share of the bonds, so a formally empty shell has one too.", "Energies are from the valence-band top, and states are counted down to −17 eV. A shell may have gaps between its marks, so its centre is a mean and needn't be a level. Weight in a distant band can pull a mark far out, and the centre too.", "The shares of the highest filled and the lowest empty state are means over any states that are degenerate with them. Those within 0.3 eV can differ, since a flatter band nearby can outweigh that state.", "The rest of the states lies in shells that aren't named, such as most elements' outer s, or in no orbital, as between the atoms.", "These states are calculated without spin–orbit coupling, which would split Br 4p and Tl 6p.", "The remaining notes are on the crystal's structure and ground state.", "Without spin–orbit coupling, the gap in r²SCAN+rVV10 of a halide of Tl or Pb is typically about 10% too narrow."], "structure": {"cell": {"a": 12.936, "b": 4.197, "c": 8.931, "beta": 116.94}, "sites": [["Tl", "4i", 0.3485, 0, 0.331], ["Ge", "2a", 0, 0, 0], ["Br", "4i", 0.0657, 0, 0.3431], ["Br", "4i", 0.3419, 0, 0.9441]], "relaxed_in": "r²SCAN+rVV10", "starting_structure": "a calculated one from the Alexandria database"}, "values": {"filled_shells": {"Tl 6s": {"electrons_per_atom": 1.9, "centre_eV": -4.12, "lower_mark_eV": -5.5, "upper_mark_eV": -1.1}, "Tl 6p": {"electrons_per_atom": 0.8, "centre_eV": null, "lower_mark_eV": null, "upper_mark_eV": -1.6}, "Ge 4s": {"electrons_per_atom": 2.0, "centre_eV": -6.32, "lower_mark_eV": -8.9, "upper_mark_eV": -0.5}, "Ge 4p": {"electrons_per_atom": 1.6, "centre_eV": null, "lower_mark_eV": null, "upper_mark_eV": -2.4}, "Br 4p": {"electrons_per_atom": 5.3, "centre_eV": -2.29, "lower_mark_eV": -4.4, "upper_mark_eV": -1.0}}, "shares_within_0.3_eV_of_the_valence_band_top_percent": {"Br 4p": 68, "Ge 4s": 21, "Tl 6s": 7, "Tl 6p": 2, "Ge 4p": 1, "the rest": 1}, "shares_within_0.3_eV_of_the_conduction_band_bottom_percent": {"Ge 4p": 52, "Tl 6p": 25, "Br 4p": 7, "the rest": 15}, "shares_of_the_highest_filled_state_percent": {"Br 4p": 66, "Ge 4s": 18, "Tl 6s": 15, "the rest": 1}, "shares_of_the_lowest_empty_state_percent": {"Ge 4p": 53, "Tl 6p": 27, "Br 4p": 3, "the rest": 17}}, "ground_state": {"method": "r²SCAN+rVV10", "program": "our DFT code", "energy_above_hull_meV_per_atom": 27, "magnetic_order": "none"}, "notes_on_the_results": {"notes": ["Part of Tl 6p lies far down, among the s bands, which pull its lower mark down to −14.7 eV, and can pull its centre too, which comes out at −4.85 eV, so neither is given as a value.", "Part of Ge 4p lies far down, among the s bands, which pull its lower mark down to −13.7 eV, and can pull its centre too, which comes out at −4.45 eV, so neither is given as a value."]}, "run_times": {"this_property": ["Our DFT code, r²SCAN+rVV10 single point with density of states (7 atoms, 7×7×7 k-mesh, 15×15×15 k-mesh for the density of states): 42 s on 16 vCPUs (Intel Xeon)."]}}